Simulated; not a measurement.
{"formula": "Ag5PtCl12", "space_group": "P-1", "property": "band gap", "method": {"name": "HSE06, without phonons or spin–orbit coupling, but for the values that name the coupling", "program": "dft", "known_error": "We have no test on such magnets, and in our tests on 44 magnetic insulators of 3d metals HSE06 missed the measured gap by 0.7 eV on average."}, "notes": ["The least direct gap is taken within one spin.", "HSE06's band edges were sought on its k-mesh, at points where the ground state's bands lie at or near their edges, and where its own levels pointed to a narrower gap. So a place that symmetry doesn't fix is usually taken from those bands, and is only rough.", "That is with the moments along c, and is only an estimate, since a magnet's band edges may be other states in the two methods.", "Coordinates of k are in the reciprocal axes of the conventional cell.", "The remaining notes are on the crystal's structure and ground state.", "r²SCAN+rVV10 can choose the wrong magnetic order, or give one to a crystal that really has none."], "caution": "The crystal's structure or ground state is in some doubt; see the notes after the results.", "structure": {"cell": {"a": 6.425, "b": 6.432, "c": 11.435, "alpha": 76.82, "beta": 86.9, "gamma": 63.15}, "sites": [["Ag", "1a", 0, 0, 0], ["Ag", "2i", 0.3371, 0.3291, 0.0045], ["Ag", "2i", 0.3165, 0.89, 0.4107], ["Pt", "1g", 0, 0.5, 0.5], ["Cl", "2i", 0.0726, 0.7153, 0.617], ["Cl", "2i", 0.0399, 0.3401, 0.8741], ["Cl", "2i", 0.301, 0.5085, 0.3791], ["Cl", "2i", 0.2726, 0.1354, 0.6165], ["Cl", "2i", 0.2977, -0.0127, 0.1423], ["Cl", "2i", 0.3641, 0.6776, 0.8676]], "relaxed_in": "r²SCAN+rVV10", "starting_structure": "a calculated one from the Alexandria database"}, "values": {"band_gap_eV": 1.14, "gap_type": "between opposite spins", "valence_top_at": "Γ", "conduction_bottom_at": "near k = (−0.01, 0.28, 0.37)", "least_direct_gap_eV": 1.19, "least_direct_gap_at": "near k = (0.09, 0.07, 0.52)", "band_gap_with_spin_orbit_eV": 1.14, "sizes_of_the_largest_moments_within_atomic_spheres_μB": {"Ag": 0.4, "Cl": 0.25}}, "ground_state": {"method": "r²SCAN+rVV10", "program": "dft", "energy_above_hull_meV_per_atom": 12, "band_gap_eV": 0.33, "band_gap_with_spin_orbit_eV": 0.33, "magnetic_order": "ferromagnetic", "kind_of_order_is_decided_in_this_method": false}, "notes_on_the_results": {"notes": ["The valence top is in the majority spin, and the conduction bottom in the other.", "Spin–orbit coupling doesn't change the gap in r²SCAN+rVV10 on this structure, and so is taken not to change HSE06's.", "The coupling changes the ground state's gap by at most a third, and on average narrows its direct gaps by under a third of the least one, so the bands are taken not to be inverted by it.", "The remaining notes are on the crystal's structure and ground state.", "The crystal's relaxation moved far from the starting structure.", "The crystal's strongest bonds, judged by their lengths, formed layers before its relaxation, and now form a three-dimensional network.", "The magnetic order is undecided, since the lowest states are too close to rank with confidence."]}, "run_times": {"this_property": ["HSE06 single point with band energies (18 atoms, 18 k-points, bands at 15 k-points, spin-polarised): 52 s on 16 vCPUs (AMD EPYC)."]}}